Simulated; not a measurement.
{"formula": "Zr2MoGe6", "space_group": "C222", "property": "Bader charges", "method": {"name": "r²SCAN, with Bader's analysis of the density", "program": "our DFT code", "known_error": "In our tests on over 100 crystals, our DFT code's and VASP's mean charges of an element differed by 0.01 e in the median, and by about 0.3 e at most, in perchlorates, where our DFT code's match a calculation with all the electrons."}, "notes": ["Sites are numbered by element in the order of the structure's list, and are given only where an element's atoms differ by 0.05 e or more.", "A Bader charge is not an oxidation state: in a salt it's usually smaller, and in an alloy it also counts how the atoms share the space.", "Our own script averages the atoms' charges, and gives any maximum of the density on a bond between two like atoms of a non-metal or metalloid to those atoms.", "Electrons between the atoms, as in an electride, count as an atom's unless the density has a maximum there."], "structure": {"cell": {"a": 5.036, "b": 8.809, "c": 6.894}, "sites": [["Zr", "4k", 0.25, 0.25, 0.6641], ["Mo", "2a", 0, 0, 0], ["Ge", "4g", 0, 0.3325, 0], ["Ge", "8l", 0.2424, 0.4207, 0.3233]], "relaxed_in": "r²SCAN", "starting_structure": "a calculated one from the Alexandria database"}, "values": {"mean_charges_e": {"Zr": 1.39, "Mo": 0.4, "Ge": -0.53}, "charges_of_unlike_sites_e": {"Ge1": -0.47, "Ge2": -0.56}, "mean_basin_volumes_Å3": {"Zr": 14.0, "Mo": 16.7, "Ge": 18.0}}, "ground_state": {"method": "r²SCAN", "program": "our DFT code", "energy_above_hull_meV_per_atom": 102, "magnetic_order": "none"}, "run_times": {"this_property": ["Our DFT code, r²SCAN single point with Bader charges (9 atoms, 600 k-points): 76 s on 4 vCPUs (Intel Xeon)."]}}